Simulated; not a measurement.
{"formula": "Rb2Pu2O7", "space_group": "Imma", "property": "orbital make-up of the electronic states", "method": {"name": "r²SCAN+U (U = 1 eV on Pu), with Löwdin's projections of the states", "program": "dft", "known_error": "We haven't tested it with a U on an f shell, and without a U another choice of orbitals often changes a share by 10 to 60% of itself, and typically moves a centre by 0.1 eV, or by 0.3 for an early metal's d and 0.7 for a metal's p."}, "notes": ["The DFT code projects the states on free atoms' orbitals, made orthogonal by Löwdin's method, and our own script averages over energy, so counts and shares are approximate.", "A shell's centre is the mean energy of the middle 80% of its filled states, over all its element's atoms, and its marks are the means around their 10% and 90% points. Its count includes its share of the bonds, so a formally empty shell has one too.", "What a shell has below the lowest energy that is counted, as in the 2s bands of N, O and F, is left out, so its count can be short.", "Energies are from the valence-band top, and states are counted down to −12 eV, or −17 for Rb 4p. A shell may have gaps between its marks, so its centre is a mean and needn't be a level. Weight in a distant band can pull a mark far out, and the centre too.", "The U lowers the filled states of the shell that it acts on and raises the empty ones, so these figures depend on its size.", "In reality the 5f states of Pu are much changed by spin–orbit coupling and by correlation, which are left out, so their figures are only a rough guide.", "The shares of the highest filled and the lowest empty state are means over any states that are degenerate with them. Those within 0.3 eV can differ, since a flatter band nearby can outweigh that state.", "The rest of the states lies in shells that aren't named, such as most elements' outer s, or in no orbital, as between the atoms. Most metals' empty p shells aren't projected on, so their neighbours' counts and shares take in part of that weight.", "The d shell of Pu is wide enough to take in part of the neighbours' states, so its weight in the filled states can be too high.", "These states are calculated without spin–orbit coupling, which would split Rb 4p.", "The remaining notes are on the crystal's structure and ground state.", "With spin–orbit coupling a gap in r²SCAN+U is usually too narrow, so it needn't be nearer the real one than the gap without.", "r²SCAN+U can choose the wrong magnetic order, or give one to a crystal that really has none."], "caution": "The crystal's structure or ground state is in some doubt; see the notes after the results.", "values": {"filled_shells": {"Rb 4p": {"electrons_per_atom": 5.9, "centre_eV": -9.8, "lower_mark_eV": -10.2, "upper_mark_eV": -9.3}, "Pu 6d": {"electrons_per_atom": 1.6, "centre_eV": -3.98, "lower_mark_eV": -5.2, "upper_mark_eV": -2.6}, "Pu 5f": {"electrons_per_atom": 4.7, "centre_eV": -2.51, "lower_mark_eV": -3.9, "upper_mark_eV": -1.0}, "O 2p": {"electrons_per_atom": 4.5, "centre_eV": -3.03, "lower_mark_eV": -4.6, "upper_mark_eV": -1.3}}, "shares_within_0.3_eV_of_the_valence_band_top_percent": {"Pu 5f": 49, "O 2p": 46, "Pu 6d": 2, "the rest": 3}, "shares_within_0.3_eV_of_the_conduction_band_bottom_percent": {"Pu 5f": 83, "O 2p": 13, "Pu 6d": 1, "the rest": 3}, "shares_of_the_highest_filled_state_percent": {"Pu 5f": 48, "O 2p": 48, "the rest": 3}, "shares_of_the_lowest_empty_state_percent": {"Pu 5f": 86, "O 2p": 11, "the rest": 3}, "other_spins_edge_below_the_valence_band_top_eV": 1.02, "other_spins_edge_above_the_conduction_band_bottom_eV": 0.73, "top_and_bottom_have_opposite_spins": false}, "structure": {"cell": {"a": 8.163, "b": 11.156, "c": 8.316}, "sites": [["Rb", "4a", 0, 0, 0], ["Rb", "4c", 0.25, 0.25, 0.25], ["Pu", "4b", 0, 0, 0.5], ["Pu", "4d", 0.25, 0.25, 0.75], ["O", "4e", 0, 0.25, 0.8311], ["O", "8h", 0, 0.081, 0.3122], ["O", "16j", 0.1986, 0.1232, 0.5813]], "relaxed_in": "r²SCAN+U (U = 1 eV on Pu)", "starting_structure": "a calculated one from the Alexandria database"}, "ground_state": {"method": "r²SCAN+U", "program": "dft", "energy_above_hull_meV_per_atom": 40, "magnetic_order": "ferromagnetic", "kind_of_order_is_decided_in_this_method": false}, "notes_on_the_results": {"notes": ["The highest energy at which Rb 4p holds most of the states is −9.43 eV, and the next band begins 4.05 eV above that.", "The remaining notes are on the crystal's structure and ground state.", "The crystal lies 40 meV per atom above another structure of this formula, one built by analogy with a form of Rb₂U₂O₇, in space group P-1.", "The ground state's moments on plutonium are the spins alone, without the orbital moments that spin–orbit coupling brings. The real moments on plutonium, and their order, may be quite different, or they may vanish.", "The magnetic order is undecided, since the lowest states are too close to rank with confidence.", "The gap depends on the order: in r²SCAN+U and on the same k-points, another state, with a net moment of 2.0 μB per formula unit, has a gap that is 0.42 eV wider.", "The electrons with a U may settle in several states, and this is the lowest that a search found in this cell."]}, "run_times": {"this_property": ["r²SCAN+U single point with density of states (22 atoms, 5×5×5 k-mesh, 10×10×10 k-mesh for the density of states, spin-polarised): 4.2 min on 16 vCPUs (Intel Xeon)."]}}